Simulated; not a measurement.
{"formula": "Mn2CoGe", "space_group": "P4/mmm", "property": "magnetic ground state among collinear orders", "method": {"name": "r²SCAN", "program": "dft", "known_error": "On metals of V to Ni other than oxides and halides in our tests, it told rightly whether a magnet has a net moment or is an antiferromagnet in 82 of 96, made strong magnets' net moments 14% too large on average, and gave moments to 13 of 22 that have no magnetic order. Its competing phases and elements may have used any of our builds. Put on one zero, their energies agreed within 0.13 meV per atom in nine of ten, but about one magnetic run in fifty ended in another state."}, "notes": ["The moments are spins alone, and a site's is that within a sphere whose radius is about 0.4 of its atom's shortest bond.", "The polarisation is averaged over about 0.1 eV.", "Moments that are too large can reverse the polarisation's sign, as they do in iron.", "r²SCAN puts the magnetic metals Cr, Fe and Co too low in energy beside many of their compounds, so one that has been made can seem unstable, most of all where that element is among its competing phases.", "In our tests r²SCAN made most magnetic metals' net moments too large, a few by over half. A weak moment can be several times too large, and even a large one may not be real.", "r²SCAN's large moments on Mn made several metals' volumes over 5% too large in our tests."], "caution": "Some of these results are doubtful; see the notes after them.", "structure": {"cell": {"a": 4.032, "c": 3.28}, "sites": [["Mn", "2e", 0, 0.5, 0.5], ["Co", "1a", 0, 0, 0], ["Ge", "1c", 0.5, 0.5, 0]], "relaxed_in": "r²SCAN", "starting_structure": "a calculated one from the Alexandria database"}, "values": {"magnetic_order": "ferromagnetic", "kind_of_order_is_decided_in_this_method": true, "net_moment_μB_per_formula_unit": 8.93, "magnetisation_T": 1.95, "site_moments_μB": {"Mn": 3.55, "Co": 1.92, "Ge": -0.12}, "spin_polarisation_at_fermi_level_percent": 39, "list_of_orders": [{"order": "parallel spins", "energy_meV_per_magnetic_atom": 0}, {"order": "spins opposed in 1/4 of the Co–Mn pairs at 2.60 Å and half of the Mn–Mn pairs at 2.85 Å", "energy_meV_per_magnetic_atom": 92}, {"order": "spins opposed in 1/4 of the Co–Mn pairs at 2.60 Å and 1/4 of the Mn–Mn pairs at 2.85 Å", "energy_meV_per_magnetic_atom": 105}]}, "measured": ["Measured on Mn2CoGe (F-43m): saturation moment per atom 0.7475 μB (polycrystal, 5 K, SQUID)."], "ground_state": {"method": "r²SCAN", "program": "dft", "energy_above_hull_meV_per_atom": 43}, "notes_on_the_results": {"notes": ["By their coarse meshes of k-points, the list's energies can be several meV off.", "The crystal's relaxation moved far from the starting structure.", "This is the lowest state found from 15 collinear starts. The list's distances and energies, per Mn or Co atom, are from rougher runs with fewer k-points, on the structure relaxed from parallel spins. One opposed order ends in a cell of another shape, which differs from this one by a strain of up to 11%, and lies 45 meV per Mn or Co atom above this state. That isn't a coupling of the spins. The list leaves out further states, from +154 up."]}}